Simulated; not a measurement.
{"formula": "CaPtZn", "space_group": "Pnma", "property": "relaxed structure and formation energy", "method": {"name": "r²SCAN", "program": "our DFT code", "known_error": "On alloys and other crystals with few anions or none in our tests, it missed measured formation enthalpies by 0.05 eV per atom and volumes by 1.5% on average. Its competing phases and elements may have used any of our builds. Put on one zero, their energies agreed within 0.13 meV per atom in nine of ten, but about one magnetic run in fifty ended in another state."}, "notes": ["A learned potential took the relaxation's first steps, and DFT finished it. No distortion of lower symmetry was looked for, except any that an order of spins or orbitals brings, so the crystal may be unstable against one.", "The values with spin–orbit coupling rest on a further run, with no atom moved. All the others leave it out. In our tests on six compounds, our DFT code and VASP differed by 0.01 eV per atom on average in the coupling's effect on the formation energy.", "The hull is built from a list of measured and predicted phases of these elements, in the same method. Most of those were relaxed by a learned potential and then loosely by DFT, which in a few left the potential's cell as it was.", "In our tests the cohesive energies of 22 transition metals missed by 0.4 eV per atom on average, and a compound carries its elements' errors in proportion.", "The states at the Fermi level are averaged over about 0.1 eV.", "The formation energy is relative to fcc Ca, fcc Pt and hcp Zn.", "Our list of phases has no other structure of this formula, so none was compared."], "values": {"formation_energy_eV_per_atom": -0.862, "energy_above_hull_meV_per_atom": 0, "cohesive_energy_eV_per_atom": 3.94, "band_gap_eV": 0.0, "states_at_fermi_level_per_eV_per_atom": 0.33, "unenhanced_sommerfeld_coefficient_mJ_per_K2_per_mol_of_atoms": 0.77, "density_g_per_cm3": 8.47, "volume_Å3_per_atom": 19.64, "magnetic_order": "none", "formation_energy_with_spin_orbit_eV_per_atom": -0.83, "band_gap_with_spin_orbit_eV": 0.0, "states_at_fermi_level_with_spin_orbit_per_eV_per_atom": 0.34, "dimensions_of_bonding": 3, "is_polar": false, "nearest_neighbours_Å": {"Pt–Zn": 2.6, "Ca–Pt": 2.98}, "neighbours": {"Ca": "5 Pt (1 at 2.98, 2 at 3.04 and 2 at 3.11 Å), 6 Zn at 3.07 to 3.29 Å and 4 Ca at 3.65 Å [1 more Pt at 3.53 Å]", "Pt": "4 Zn (3 at 2.60 and 1 at 2.66 Å) and 5 Ca (1 at 2.98, 2 at 3.04 and 2 at 3.11 Å)", "Zn": "4 Pt (3 at 2.60 and 1 at 2.66 Å) and 6 Ca at 3.07 to 3.29 Å"}, "shortest_distances_of_other_pairs_Å": {"Zn–Zn": 3.38}, "lowest_mixture_of_other_formulas": [{"formula": "Ca2Pt2Zn", "space_group": "Immm", "share_of_atoms": 0.556, "formation_energy_eV_per_atom": -0.952, "structure_is_by_analogy": true}, {"formula": "CaPtZn2", "space_group": "Pnma", "share_of_atoms": 0.444, "formation_energy_eV_per_atom": -0.679, "structure_is_from": "OQMD"}], "energy_above_that_mixture_meV_per_atom": -31}, "structure": {"cell": {"a": 7.079, "b": 4.348, "c": 7.656}, "sites": [["Ca", "4c", 0.0118, 0.25, 0.191], ["Pt", "4c", 0.2881, 0.25, 0.8967], ["Zn", "4c", 0.1625, 0.25, 0.5772]], "relaxed_in": "r²SCAN", "before_relaxation": {"source": "a calculated one from the Open Quantum Materials Database", "space_group": "Pnma", "cell": {"a": 7.119, "b": 4.336, "c": 7.819}, "sites": [["Ca", "4c", 0.0149, 0.25, 0.19], ["Pt", "4c", 0.283, 0.25, 0.8934], ["Zn", "4c", 0.1598, 0.25, 0.5761]]}}, "notes_on_the_results": {"notes": ["The relaxed crystal is itself among the listed phases, one built by analogy with a form of CaPdZn.", "No lower state came from starting with parallel spins."]}, "run_times": {"relaxation_and_ground_state": ["The learned potential PET-MAD, first guess at the structure, which DFT may not use (12 atoms): 10 s on 4 vCPUs (AMD EPYC).", "Our DFT code, r²SCAN single point, 4 runs (12 atoms): from 15 s (144 k-points, light settings) to 29 s (144 k-points, spin-polarised, light settings) on 4 vCPUs (AMD EPYC), summing to 86 s.", "Our DFT code, r²SCAN single point (12 atoms, 400 k-points): 15 s on 16 vCPUs (AMD EPYC).", "Our DFT code, r²SCAN relaxation, 2 runs (12 atoms): 9 s (168 k-points, 6 steps) and 18 s (400 k-points, 4 steps) on 16 vCPUs (AMD EPYC).", "Our DFT code, r²SCAN single point with band energies (12 atoms, 180 k-points, bands at 198 k-points): 16 s on 16 vCPUs (AMD EPYC).", "Our DFT code, r²SCAN single point with density of states (12 atoms, 108 k-points, 864-point k-mesh for the density of states): 11 s on 16 vCPUs (AMD EPYC).", "Our DFT code, r²SCAN+SOC single point with density of states (12 atoms, 108 k-points, 864-point k-mesh for the density of states): 47 s on 16 vCPUs (AMD EPYC).", "Together these used 37 vCPU-minutes."]}}